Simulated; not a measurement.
{"formula": "HgCd3Te4", "space_group": "P-43m", "property": "infrared spectrum", "method": {"name": "r²SCAN+rVV10, from the harmonic vibrations at Γ and the Born charges, with the response to a field in r²SCAN", "program": "dft", "known_error": "In our tests of r²SCAN on 200 measured infrared and Raman lines of 41 crystals, half of the frequencies were within 1.6% and nine in ten within 7%, soft ones worst, but no intensity was compared with a measurement."}, "notes": ["By symmetry, the optical modes are A1 + E, seen in Raman spectra alone; 4T2, seen in both Raman and infrared spectra; and 2T1, seen in neither.", "The lines are at their harmonic, transverse frequencies. Stability away from Γ wasn't calculated. Intensities are areas, averaged over directions and for a mole of the formula as it's written. A relative one has the largest as 100, and is null where symmetry forbids the line. Only the main shares of the kinetic energy are given. A line with no motion named may still stretch bonds.", "The remaining notes are on the crystal's structure and ground state.", "The ground state's two gaps alone don't show whether spin–orbit coupling has inverted the bands.", "Without spin–orbit coupling, a narrow gap in r²SCAN+rVV10 of a compound of Sb, Te, Hg or Tl can be too wide as well as too narrow.", "With spin–orbit coupling a gap in r²SCAN+rVV10 is usually too narrow, unless the bands are inverted, so it needn't be nearer the real one than the gap without."], "caution": "Some of these results are doubtful; see the notes after them.", "values": {"infrared_active_lines": 4, "strongest_line_cm-1": 135, "its_intensity_km_per_mol": 605, "total_intensity_km_per_mol": 1032, "highest_polar_longitudinal_frequency_cm-1": 161, "lines": [{"frequency_cm-1": 21, "symmetry": "T2", "relative_intensity": 1, "raman_active": true, "kinetic_energy": "Hg 43%, Te 30%, Cd 28%"}, {"frequency_cm-1": 32, "symmetry": "T1", "relative_intensity": null, "raman_active": false, "kinetic_energy": "Cd 61%, Te 39%"}, {"frequency_cm-1": 112, "symmetry": "T2", "relative_intensity": 31, "raman_active": true, "kinetic_energy": "Hg 36%, Cd 34%, Te 30%", "motion": "stretches Hg–Te"}, {"frequency_cm-1": 129, "symmetry": "A1", "relative_intensity": null, "raman_active": true, "kinetic_energy": "Te 100%", "motion": "stretches Hg–Te"}, {"frequency_cm-1": 131, "symmetry": "E", "relative_intensity": null, "raman_active": true, "kinetic_energy": "Te 100%"}, {"frequency_cm-1": 135, "symmetry": "T2", "relative_intensity": 100, "raman_active": true, "kinetic_energy": "Cd 65%, Te 35%", "motion": "stretches Cd–Te"}, {"frequency_cm-1": 147, "symmetry": "T2", "relative_intensity": 39, "raman_active": true, "kinetic_energy": "Te 57%, Cd 42%", "motion": "stretches Cd–Te"}, {"frequency_cm-1": 149, "symmetry": "T1", "relative_intensity": null, "raman_active": false, "kinetic_energy": "Te 61%, Cd 39%", "motion": "stretches Cd–Te"}]}, "structure": {"cell": {"a": 6.519}, "sites": [["Hg", "1a", 0, 0, 0], ["Cd", "3c", 0, 0.5, 0.5], ["Te", "4e", 0.2506, 0.2506, 0.2506]], "relaxed_in": "r²SCAN+rVV10", "starting_structure": "an ordered model of a disordered alloy, made by putting other elements into a structure from the Materials Project or the Crystallography Open Database and relaxing it with the learned potential PET-OMat"}, "ground_state": {"method": "r²SCAN+rVV10", "program": "dft", "energy_above_hull_meV_per_atom": 4, "magnetic_order": "none"}, "notes_on_the_results": {"notes": ["The Born charges, as means over directions and each element's atoms, are 2.79 for Hg, 2.25 for Cd and −2.38 for Te. A flat surface's strongest phonon polariton, at which the permittivity is −1, lies at 159 cm⁻¹.", "Spin–orbit coupling may invert the bands, and these values, which leave it out, could then be far off."]}, "run_times": {"this_property": ["r²SCAN+rVV10 finite-difference Γ-point phonons with their ground state (8 atoms, 128 k-points): 31 s on 16 vCPUs (AMD EPYC).", "r²SCAN DFPT permittivity and Born charges with their ground state (8 atoms, 128 k-points, 128-point k-mesh for the density and further k-points of its own for the field's response): 41 s on 16 vCPUs (AMD EPYC).", "Together these used 19 vCPU-minutes."]}}